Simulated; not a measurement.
{"formula": "CaS", "space_group": "Fm-3m", "property": "the electronic and static permittivities, Born charges and optical vibrations at Γ", "method": {"name": "the dielectric response, starting from the crystal as relaxed in PBE+D3", "program": "our DFT code", "run_in": "PBE+D3", "as_run": ["Our DFT code calculated the response to a field and the vibrations at Γ by perturbation theory in PBE+D3, for the relaxed crystal. The k-mesh may be coarse for the vibrations. It wasn't refined further, since a small error in their forces would change the static permittivity by under 4%."], "by_quantity": ["birefringence: PBE+D3, of the electrons alone, at long wavelengths; in size", "refractive index: PBE+D3, of the electrons alone, at long wavelengths"], "in_general": "Perturbation theory gives the electronic permittivity and, except in most magnets, the Born charges. Where it can't take the ground state's functional, another stands in. Harmonic vibrations give the ions' part. Against measurements, r²SCAN's electronic permittivity was typically 5% off (HSE06's 2%), at worst 31% high or 66% low, and the top frequency 3%. Across 120 crystals, r²SCAN's static permittivity was typically 4% off below 20, and 21% above. Our DFT code gives the electrons' response and force constants. A repeat uses VASP. Our own scripts take slopes where runs give only forces or Berry phases, impose symmetry and sum rules, find the modes, and apply Gonze and Lee's formulas."}, "caution": "Some of these results are doubtful; see the notes after them.", "values": {"electronic_permittivity": 5.08, "static_permittivity": 11.3, "refractive_index": 2.254, "birefringence": 0, "lowest_optical_vibration_at_Γ_in_cm⁻¹": 235, "highest_vibration_at_Γ_without_the_longitudinal_shift_in_cm⁻¹": 235, "highest_vibration_at_Γ_with_the_longitudinal_shift_in_cm⁻¹": 350}, "structure": {"cell": {"a": 5.634}, "sites": [["Ca", "4a", 0, 0, 0], ["S", "4b", 0.5, 0.5, 0.5]], "relaxed_in": "PBE+D3", "starting_structure": "a measured one from the Crystallography Open Database"}, "notes_on_the_results": {"notes": ["Our DFT code calculated the response to a field and the vibrations at Γ by perturbation theory in PBE+D3, for the relaxed crystal. The k-mesh may be coarse for the vibrations. It wasn't refined further, since a small error in their forces would change the static permittivity by under 4%.", "Electronic permittivity ε∞, with the ions held: 5.08. Well below the gap and above the vibrations, the mean gives a refractive index of 2.254.", "Born charges in e, as means over directions: Ca +2.36, S −2.36.", "Static permittivity, with the ions free and the cell held: 11.3. The ions' part comes from the vibration at 235 cm⁻¹, whose kinetic energy is 56% S and 44% Ca.", "Optical vibrations at Γ, without the longitudinal shift, in cm⁻¹: 235* (×3). Those marked * are infrared-active. With the field that a long polar wave brings, the highest frequency in any direction is 350 cm⁻¹."]}, "run_times": {"this_calculation": ["Our DFT code, PBE+D3 DFPT Γ-point phonons, permittivity and Born charges with their ground state (2 atoms, 6×6×6 k-mesh, 6×6×6 k-mesh for the field's response in a reduced basis): 17 s on 4 vCPUs (Intel Xeon)."]}}